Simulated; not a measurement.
{"formula": "YVF7", "space_group": "P2_1/c", "property": "effective masses", "method": {"name": "r²SCAN+U without spin–orbit coupling or phonons, as the bare bands' conductivity masses, averaged over each edge's carriers at 300 K", "program": "The DFT code and BoltzTraP2 26.3.1"}, "notes": ["A carrier's mass is the harmonic mean over directions.", "The distance to the next band is the least at one k-point, among the states within 0.1 eV of the edge.", "A density-of-states mass is that of one band with both spins which would hold as many carriers.", "The moments are held in their order, which a real crystal may have lost at 300 K. Another order, even of nearly the same energy, can halve or double a heavy mass.", "Values are capped at 50 mₑ. A heavier mass is only rough, and the interpolation's noise can make it far too light.", "These masses can depend strongly on the U, and with the same U two codes differed by a quarter in one of our tests. Real carriers in such a crystal may hop as small polarons, which are left out.", "Coordinates of k are in the reciprocal axes of the conventional cell.", "The remaining notes are on the crystal's structure and ground state.", "In our tests on five chlorides and bromides, the gap in r²SCAN with a U was up to 1.5 eV too narrow. We have tested no fluoride, whose gap may be several eV too narrow.", "r²SCAN+U can choose the wrong magnetic order, or give one to a crystal that really has none.", "A U can give moments to a compound with one d electron that really has none, as it does the metal SrVO₃, and VO₂, whose ions really pair."], "caution": "Some of these results are doubtful; see the notes after them.", "values": {"electron_mass_mₑ": "over 50", "electron_masses_by_direction_mₑ": {"at 9° from a": 32, "along b": "over 50", "at 9° from the normal to the ab plane": "over 50"}, "electron_density_of_states_mass_mₑ": 22, "effective_density_of_conduction_states_at_300_K_per_cm3": 2.5e+21, "conduction_bottom_at": "Γ", "distance_to_the_next_conduction_band_of_its_spin_eV": 0.0, "distance_to_the_conduction_bottom_of_the_other_spin_eV": 0.76, "hole_mass_mₑ": 8.7, "hole_masses_by_direction_mₑ": {"along b": 4.1, "along c": 9.8, "normal to the bc plane": "over 50"}, "hole_density_of_states_mass_mₑ": 9.4, "effective_density_of_valence_states_at_300_K_per_cm3": 7.2e+20, "valence_top_at": "zone-boundary point k = (0, 0.5, 0)", "distance_to_the_next_valence_band_of_its_spin_eV": 0.0, "distance_to_the_valence_top_of_the_other_spin_eV": 2.26}, "structure": {"cell": {"a": 8.703, "b": 5.419, "c": 11.654, "beta": 117.06}, "sites": [["Y", "4e", 0.1919, 0.2412, 0.2693], ["V", "4e", 0.2734, 0.7468, 0.0448], ["F", "4e", 0.0308, 0.589, 0.7291], ["F", "4e", 0.0435, 0.7411, 0.9533], ["F", "4e", 0.2527, 0.5472, 0.1691], ["F", "4e", 0.2684, 0.0242, 0.1374], ["F", "4e", 0.2858, 0.038, 0.4568], ["F", "4e", 0.2937, 0.5523, 0.4232], ["F", "4e", 0.4945, 0.2347, 0.3616]], "relaxed_in": "r²SCAN+U (U = 1 eV on V)", "starting_structure": "a guess, made by putting other elements into another crystal's structure, and relaxing or resizing it with learned potentials"}, "ground_state": {"method": "r²SCAN+U", "program": "dft", "energy_above_hull_meV_per_atom": 0, "magnetic_order": "ferromagnetic", "kind_of_order_is_decided_in_this_method": false}, "notes_on_the_results": {"notes": ["The conduction band comes within 0.02 eV of its bottom at the zone-boundary point k = (0.5, 0.5, 0) too.", "Electrons, whose edge lies at Γ: 31.9 mₑ at 9° from a, 63 along b and 90 at 9° from the normal to the ab plane, with a harmonic mean of 51. Their band comes within 0.02 eV of that edge at the zone-boundary point k = (0.5, 0.5, 0), where the gap counts as direct. Their density-of-states mass, that of one band with both spins which would hold as many carriers as all their valleys do, is 21.5 mₑ. At the edge's own wavevector, the next band of its spin lies 0.02 eV higher. Among the states within 0.1 eV of the edge, that vertical distance falls to zero. The other spin's edge lies about 0.76 eV higher.", "The valence band comes within 0.02 eV of its top at the zone-boundary point k = (0.5, 0.5, 0) too.", "Holes, whose edge lies at the zone-boundary point k = (0, 0.5, 0): 4.10 mₑ along b, 9.84 along c and 13000 normal to the bc plane, with a harmonic mean of 8.68. Their band comes within 0.02 eV of that edge at the zone-boundary point k = (0.5, 0.5, 0), where the gap counts as direct. Their density-of-states mass, that of one band with both spins which would hold as many carriers as all their valleys do, is 9.40 mₑ. Two bands of one spin meet at the edge, to within 5 meV. The other spin's edge lies about 2.26 eV lower.", "The gap of these bands, 1.41 eV, is well under HSE06's, 3.35, but HSE06 can overstate the gaps of such compounds, so either may be the nearer.", "The remaining notes are on the crystal's structure and ground state.", "The magnetic order is undecided, since the lowest states are too close to rank with confidence.", "The gap depends on the order: in r²SCAN+U and on the same k-points, another state, with opposed spins and no net moment, has a gap that is 0.11 eV wider."], "on_the_method": {"known_error": "We have no test on magnets or on bands as narrow as its electrons' and holes', whose masses depend strongly on the functional and the U, and whose real carriers often hop as small polarons."}}, "run_times": {"this_property": ["r²SCAN+U single point with band energies, 4 runs (36 atoms, 96 k-points, spin-polarised): from 42 s (bands at 39 k-points) to 2.3 min (bands at 320 k-points) on 16 vCPUs (AMD EPYC), summing to 6.0 min.", "BoltzTraP2, band interpolation and Boltzmann transport (36 atoms, 12 bands, 173 irreducible k-points): 6 s on 4 vCPUs (AMD EPYC).", "Together these used 97 vCPU-minutes."]}}